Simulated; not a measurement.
{"formula": "C8H8OS", "space_group": "P2_1/c", "property": "orbital make-up of the electronic states", "method": {"name": "r²SCAN+rVV10, with Löwdin's projections of the states", "program": "our DFT code", "known_error": "In our tests on 61 crystals, our DFT code and VASP agreed within 0.05 eV on a centre and 1 point on a share nine times in ten, but another choice of orbitals often changes a share by 10 to 60% of itself, and typically moves a centre by 0.1 eV, or by 0.3 for an early metal's d and 0.7 for a metal's p."}, "notes": ["Our DFT code projects the states on free atoms' orbitals, made orthogonal by Löwdin's method, and our own script averages over energy, so counts and shares are approximate.", "A shell's centre is the mean energy of the middle 80% of its filled states, over all its element's atoms, and its marks are the means around their 10% and 90% points. Its count includes its share of the bonds, so a formally empty shell has one too.", "What a shell has below the lowest energy that is counted, as in the 2s bands of N, O and F, is left out, so its count can be short.", "Energies are from the valence-band top, and states are counted down to −12 eV. A shell may have gaps between its marks, so its centre is a mean and needn't be a level. Weight in a distant band can pull a mark far out, and the centre too.", "The shares of the highest filled and the lowest empty state are means over any states that are degenerate with them. Those within 0.3 eV can differ, since a flatter band nearby can outweigh that state.", "The rest of the states lies in shells that aren't named, such as most elements' outer s, or in no orbital, as between the atoms.", "The remaining notes are on the crystal's structure and ground state.", "In a crystal of molecules, the gap in r²SCAN+rVV10 was typically 35 to 45% narrower than by G₀W₀ in our tests."], "structure": {"cell": {"a": 7.846, "b": 8.108, "c": 11.632, "beta": 110.73}, "sites": [["C", "4e", 0.0906, 0.1022, 0.4021], ["C", "4e", 0.2103, 0.0552, 0.9744], ["C", "4e", 0.2383, 0.0989, 0.8679], ["C", "4e", 0.2447, 0.5949, 0.5392], ["C", "4e", 0.3161, 0.7394, 0.5142], ["C", "4e", 0.3216, 0.0011, 0.7954], ["C", "4e", 0.381, 0.732, 0.9178], ["C", "4e", 0.3869, 0.6642, 0.3266], ["H", "4e", -0.0338, 0.1617, 0.4024], ["H", "4e", 0.0569, 0.5217, 0.8643], ["H", "4e", 0.1547, 0.1495, 0.0171], ["H", "4e", 0.1892, 0.0941, 0.4957], ["H", "4e", 0.2106, 0.5937, 0.6221], ["H", "4e", 0.3293, 0.6583, 0.077], ["H", "4e", 0.44, 0.6109, 0.9162], ["H", "4e", 0.4548, 0.7124, 0.2671], ["O", "4e", 0.3369, 0.0685, 0.7027], ["S", "4e", 0.1837, 0.2066, 0.3011]], "relaxed_in": "r²SCAN+rVV10", "starting_structure": "a measured one from the Crystallography Open Database"}, "values": {"filled_shells": {"C 2p": {"electrons_per_atom": 2.8, "centre_eV": -5.21, "lower_mark_eV": -9.4, "upper_mark_eV": -1.8}, "H 1s": {"electrons_per_atom": 0.7, "centre_eV": -5.56, "lower_mark_eV": -9.5, "upper_mark_eV": -3.3}, "O 2p": {"electrons_per_atom": 4.6, "centre_eV": -3.01, "lower_mark_eV": -6.4, "upper_mark_eV": -0.7}, "S 3p": {"electrons_per_atom": 3.8, "centre_eV": -2.86, "lower_mark_eV": -6.2, "upper_mark_eV": -0.2}}, "shares_within_0.3_eV_of_the_valence_band_top_percent": {"C 2p": 44, "S 3p": 39, "O 2p": 13, "H 1s": 2, "the rest": 1}, "shares_within_0.3_eV_of_the_conduction_band_bottom_percent": {"C 2p": 81, "S 3p": 13, "H 1s": 1, "the rest": 4}, "shares_of_the_highest_filled_state_percent": {"S 3p": 41, "C 2p": 41, "O 2p": 14, "H 1s": 2, "the rest": 1}, "shares_of_the_lowest_empty_state_percent": {"C 2p": 81, "S 3p": 13, "H 1s": 2, "the rest": 4}}, "ground_state": {"method": "r²SCAN+rVV10", "program": "our DFT code", "energy_above_hull_meV_per_atom": 213, "magnetic_order": "none"}, "notes_on_the_results": {"notes": ["The remaining notes are on the crystal's structure and ground state.", "Its volume ends 5% smaller than in the measured structure from which it began. The calculation leaves out thermal and zero-point expansion."]}, "run_times": {"this_property": ["Our DFT code, r²SCAN+rVV10 single point with density of states (72 atoms, 36 k-points, 280-point k-mesh for the density of states): 2.9 min on 16 vCPUs (Intel Xeon)."]}}